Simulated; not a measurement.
{"molecule": "MoCl3(OiPr)", "what": "How trichloro(isopropoxo)molybdenum ionises, takes up an electron and breaks into ions, in the gas", "formula": "C3H7Cl3MoO", "ligands": {"OiPr": "isopropoxo"}, "about": "Each species is calculated as one molecule in vacuum, in its lowest form found. Molecules are chosen to fill series, and some have never been made.", "series": ["The ions of MCl3(OiPr), in the gas", "The ions of MoCl3X, in the gas", "Ions by the loss of Cl from MCl3(OiPr), in the gas", "Ions by the loss of Cl from MoCl3X, in the gas", "Ions by the loss of OiPr from MCl3(OiPr), in the gas", "Ions by the loss of X from MoCl3X, in the gas"], "method": {"program": "PySCF 2.15.1, with density fitting. Our own code converges most of its orbitals, by direct minimisation, moves the atoms, and does some of its sums in a faster order.", "structures": "Relaxed in ωB97X-D3(BJ) and def2-TZVP (def2-SVP on C and H past 12 atoms), with core potentials beyond Kr, and with diffuse s and p functions for an anion. Differences of its forces gave the harmonic vibrations. Hirshfeld's charges and spins rest on spherical, spin-restricted Hartree–Fock atoms in their ground configurations, with fractional fillings.", "search": "A neutral's shapes, conformers and spins were searched with the learned potential OrbMol-v2, and then with DFT. Each ion was relaxed in its likely spins, first in def2-SVP, from the neutral's structure, from forms that the potential proposed and, with up to 8 atoms, from stretched and bent ones. It's the lowest form that any start reached, even if its bonds changed. Other isomers weren't searched for, and may lie lower.", "energies": "Differences of single points on those structures, with all electrons and scalar relativity (X2C), in x2c-TZVPPall with diffuse s, p and d functions (on H, x2c-TZVPall with a diffuse s). Each electronic state is the lowest found in ωB97X-D3(BJ), and the other methods start from it. Open shells are unrestricted, and so is a singlet where that was found to lower it. The main method is ωB97M-V, whose VV10 term is added after convergence, and B2GP-PLYP is a double hybrid. Each species has the spin that is lowest in ωB97M-V, unless all three other functionals put another lower. PBE0, and r²SCAN more so, tend to spread a hole or an extra electron too widely, which makes such ions too stable. An anion counts only if it holds its electron, in ωB97M-V and at its own structure, since the energy of one that doesn't depends on the basis.", "shared_terms": "Every method's value includes the same spin–orbit shift, from two-component X2C with Boettger's screening, in a split-valence basis, with 30% exact and 70% non-collinear Slater exchange, whose spin part is scaled where a transition metal's spin would otherwise change. In tests that scaling itself lowered a state by up to 0.14 eV (2% of an ionisation energy), and which states had it isn't recorded. The shift can also miss much of a degenerate level's lowering, which matters most in small radicals of heavy metals. Adiabatic values and thresholds are for 0 K, with the same unscaled zero-point energies. Vertical ones have none. An affinity is positive where the anion lies below the neutral.", "neutrals_whose_search_was_refined_in_PBE0-D3(BJ)_in_dft": ["MoCl3(OiPr)", "MoCl3", "OiPr"]}, "checks_against_measurements": ["On 24 measured vertical ionisation energies of transition metals' compounds (d⁰ and d¹⁰ halides and oxides, metallocenes and two carbonyls), ωB97M-V is off by a mean of 0.22 eV (2.3%), which passes the limit of 5% that was set beforehand, as do its trends. It had no case like this one, so this counts as unchecked.", "On 23 measured adiabatic ionisation energies of transition metals' compounds (small oxides, carbonyls, Cp compounds and three monofluorides), ωB97M-V is off by a mean of 0.22 eV (2.9%), which passes the limit of 5% that was set beforehand, as do its trends. It had no case like this one, so this counts as unchecked.", "On 36 measured adiabatic electron affinities of transition metals' compounds (mostly oxides and carbonyls, with only two halides), ωB97M-V is off by a mean of 0.20 eV (9.8%), which passes the limit of 12% that was set beforehand, as do its trends. It had no case like this one, so this counts as unchecked.", "On 14 measured vertical detachment energies (two thirds of them of metal halides' closed-shell anions), ωB97M-V is off by a mean of 0.13 eV (2.7%), but that is too few to judge. It gave no value for 1 more. Its mean signed error is -2.0%, and its largest is 0.22 eV. Its differences between related molecules are 17% off, and 5 of the 5 that are clearly not zero have the right sign. The other methods' mean errors are PBE0-D3(BJ) 11.1% on 14, r²SCAN-D4 15.0% on 14, B2GP-PLYP-D3(BJ) 5.4% on 14, CCSD(T) 1.2% on 14.", "On 16 measured thresholds of dissociative ionisation (of halomethanes, three hydrides and three carbonyls), ωB97M-V is off by a mean of 0.25 eV (2.1%), which passes the limit of 3% that was set beforehand, as do its trends. It had no case like this one, so this counts as unchecked.", "Vertical affinities and the other thresholds have no check of their own."], "check_of_the_search": "120 of these molecules, of up to 25 atoms, were drawn at random and calculated again from other starts, with twice the search. Of 63 main-group ones, 59 kept their ionisation energies and adiabatic affinity within 0.05 eV (about 0.5% of an ionisation energy), and in 1 a value changed by over 0.2 eV or only one search found the ion. Of 57 with a transition metal, 54 kept their ionisation energies and adiabatic affinity within 0.05 eV (about 0.5% of an ionisation energy), and in none a value changed by over 0.2 eV or only one search found the ion.", "check_in_a_second_code": "Psi4 1.11 repeated ωB97M-V's single points for 56 small molecules drawn at random, from its own first guess and with no search for the electronic state. Of 99 adiabatic ionisation energies and affinities, 88 agree within 0.02 eV (about 0.2% of an ionisation energy, or 1% of an affinity), and 9 differ by over 0.1 eV. In 8 of those Psi4's total energies are the higher, as they would be if it stopped in a higher state. The median difference is 0.3 meV. ", "ionisation": {"vertical_ionisation_energy": {"eV": {"ωB97M-V": 8.39, "PBE0-D3(BJ)": 8.19, "r²SCAN-D4": 7.89, "B2GP-PLYP-D3(BJ)": 7.91}, "agreement": "They agree on its sign, and span 0.50 eV (6% of ωB97M-V's).", "of_which_eV": {"spin–orbit": -0.01}}, "adiabatic_ionisation_energy": {"eV": {"ωB97M-V": 7.98, "PBE0-D3(BJ)": 7.82, "r²SCAN-D4": 7.63, "B2GP-PLYP-D3(BJ)": 7.61}, "agreement": "They agree on its sign, and span 0.37 eV (5% of ωB97M-V's).", "of_which_eV": {"zero-point": 0.01, "spin–orbit": 0.0}}, "the_ion's_relaxation_from_the_neutral's_structure_in_ωB97M-V_eV": -0.41, "the_orbital_that_is_emptied_in_ωB97M-V": {"percent_on": {"Mo 4d": 60, "Cl 3p": 29, "O 2p": 7}, "rms_radius_Å": 1.7, "without_that_electron_it_is_a": "doublet"}}, "attachment": {"vertical_electron_affinity": {"eV": {"ωB97M-V": 1.46, "PBE0-D3(BJ)": 1.33, "r²SCAN-D4": 1.14, "B2GP-PLYP-D3(BJ)": 1.23}, "agreement": "They agree on its sign, and span 0.32 eV (22% of ωB97M-V's).", "of_which_eV": {"spin–orbit": 0.01}}, "adiabatic_electron_affinity": {"eV": {"ωB97M-V": 2.46, "PBE0-D3(BJ)": 2.25, "r²SCAN-D4": 2.12, "B2GP-PLYP-D3(BJ)": 2.21}, "agreement": "They agree on its sign, and span 0.34 eV (14% of ωB97M-V's).", "of_which_eV": {"zero-point": 0.03, "spin–orbit": 0.0}}, "anion's_vertical_detachment_energy": {"eV": {"ωB97M-V": 3.33, "PBE0-D3(BJ)": 3.13, "r²SCAN-D4": 2.88, "B2GP-PLYP-D3(BJ)": 3.04}, "agreement": "They agree on its sign, and span 0.45 eV (14% of ωB97M-V's).", "of_which_eV": {"spin–orbit": -0.01}}, "the_ion's_relaxation_from_the_neutral's_structure_in_ωB97M-V_eV": -0.98, "the_extra_electron's_orbital_in_the_relaxed_anion_in_ωB97M-V": {"percent_on": {"Mo 4d": 68, "Cl 3p": 21, "O 2p": 5, "beyond the free atoms' filled and partly filled shells": 4}, "rms_radius_Å": 1.6, "without_that_electron_it_is_a": "triplet"}}, "breaking": {"a_threshold_is": "The least energy that an electron has to bring, for two parts at rest in their lowest forms. An ion can appear later than that, since no barrier or rate of breaking is calculated, and attachment happens only at the molecule's resonances, which aren't calculated either. A negative threshold means that the step gives out energy. To break a bond into neutrals or an ion pair, an electron usually has to excite the molecule first, which can take several eV more than the energy given. Only the breaks that are listed were calculated, and another, such as one within a ligand or the loss of H2 or HX, may need less.", "breaks": [{"parts": [{"species": "MoCl2(OiPr)", "name": "dichloro(isopropoxo)molybdenum", "spins": {"MoCl2(OiPr)": "quartet", "MoCl2(OiPr)⁺": "triplet", "MoCl2(OiPr)⁻": "quintet"}, "in_ωB97M-V_eV": {"adiabatic ionisation energy": 7.85, "adiabatic electron affinity": 1.72}}, {"species": "Cl", "name": "chlorine atom", "spins": {"Cl": "doublet", "Cl⁺": "triplet", "Cl⁻": "singlet"}, "in_ωB97M-V_eV": {"adiabatic ionisation energy": 12.99, "adiabatic electron affinity": 3.59}}], "thresholds": [{"bond dissociation energy at 0 K": "MoCl3(OiPr) → MoCl2(OiPr) + Cl", "eV": {"ωB97M-V": 3.34, "PBE0-D3(BJ)": 3.43, "r²SCAN-D4": 3.63, "B2GP-PLYP-D3(BJ)": 3.49}, "agreement": "They agree on its sign, and span 0.29 eV (9% of ωB97M-V's).", "of_which_eV": {"zero-point": -0.04, "spin–orbit": -0.04}}, {"dissociative ionisation": "e⁻ + MoCl3(OiPr) → MoCl2(OiPr)⁺ + Cl + 2 e⁻", "eV": {"ωB97M-V": 11.19, "PBE0-D3(BJ)": 11.16, "r²SCAN-D4": 11.19, "B2GP-PLYP-D3(BJ)": 11.08}, "agreement": "They agree on its sign, and span 0.11 eV (1% of ωB97M-V's).", "of_which_eV": {"zero-point": -0.05, "spin–orbit": -0.04}, "dissociation_energy_of_MoCl3(OiPr)⁺_into_these_in_ωB97M-V_eV": 3.2}, {"dissociative ionisation": "e⁻ + MoCl3(OiPr) → MoCl2(OiPr) + Cl⁺ + 2 e⁻", "eV": {"ωB97M-V": 16.33, "PBE0-D3(BJ)": 16.4, "r²SCAN-D4": 16.66, "B2GP-PLYP-D3(BJ)": 16.38}, "agreement": "They agree on its sign, and span 0.33 eV (2% of ωB97M-V's).", "of_which_eV": {"zero-point": -0.04, "spin–orbit": -0.01}, "dissociation_energy_of_MoCl3(OiPr)⁺_into_these_in_ωB97M-V_eV": 8.34}, {"dissociative attachment": "e⁻ + MoCl3(OiPr) → MoCl2(OiPr)⁻ + Cl", "eV": {"ωB97M-V": 1.62, "PBE0-D3(BJ)": 1.81, "r²SCAN-D4": 2.06, "B2GP-PLYP-D3(BJ)": 1.9}, "agreement": "They agree on its sign, and span 0.44 eV (27% of ωB97M-V's).", "of_which_eV": {"zero-point": -0.09, "spin–orbit": -0.03}, "dissociation_energy_of_MoCl3(OiPr)⁻_into_these_in_ωB97M-V_eV": 4.09}, {"dissociative attachment": "e⁻ + MoCl3(OiPr) → MoCl2(OiPr) + Cl⁻", "eV": {"ωB97M-V": -0.24, "PBE0-D3(BJ)": -0.09, "r²SCAN-D4": 0.06, "B2GP-PLYP-D3(BJ)": -0.02}, "agreement": "They disagree on its sign, and span 0.30 eV (125% of ωB97M-V's).", "of_which_eV": {"zero-point": -0.04, "spin–orbit": 0.0}, "dissociation_energy_of_MoCl3(OiPr)⁻_into_these_in_ωB97M-V_eV": 2.22}, {"ion pair": "e⁻ + MoCl3(OiPr) → MoCl2(OiPr)⁺ + Cl⁻ + e⁻", "eV": {"ωB97M-V": 7.6, "PBE0-D3(BJ)": 7.64, "r²SCAN-D4": 7.62, "B2GP-PLYP-D3(BJ)": 7.57}, "agreement": "They agree on its sign, and span 0.07 eV (1% of ωB97M-V's).", "of_which_eV": {"zero-point": -0.05, "spin–orbit": 0.0}}]}, {"parts": [{"species": "MoCl3", "name": "molybdenum trichloride", "spins": {"MoCl3": "quartet", "MoCl3⁺": "triplet", "MoCl3⁻": "quintet"}, "in_ωB97M-V_eV": {"adiabatic ionisation energy": 9.11, "adiabatic electron affinity": 2.52}}, {"species": "OiPr", "name": "isopropoxyl radical", "spins": {"OiPr": "doublet", "OiPr⁺": "singlet", "OiPr⁻": "singlet"}, "in_ωB97M-V_eV": {"adiabatic ionisation energy, to OiPr⁺ (rearranged)": 5.56, "adiabatic electron affinity": 1.72}, "notes": ["OiPr⁺ has 1 stretched or broken C–H bond (1.89 Å) and 1 new O–H contact at a bonding distance (0.98 Å).", "In the search's def2-SVP, the lowest form with the neutral's bonds is a triplet 4.2 eV higher, which may not be a minimum."]}], "thresholds": [{"bond dissociation energy at 0 K": "MoCl3(OiPr) → MoCl3 + OiPr", "eV": {"ωB97M-V": 3.34, "PBE0-D3(BJ)": 3.33, "r²SCAN-D4": 3.49, "B2GP-PLYP-D3(BJ)": 3.63}, "agreement": "They agree on its sign, and span 0.30 eV (9% of ωB97M-V's).", "of_which_eV": {"zero-point": -0.11, "spin–orbit": 0.0}}, {"dissociative ionisation": "e⁻ + MoCl3(OiPr) → MoCl3⁺ + OiPr + 2 e⁻", "eV": {"ωB97M-V": 12.45, "PBE0-D3(BJ)": 12.31, "r²SCAN-D4": 12.26, "B2GP-PLYP-D3(BJ)": 12.49}, "agreement": "They agree on its sign, and span 0.23 eV (2% of ωB97M-V's).", "of_which_eV": {"zero-point": -0.11, "spin–orbit": -0.01}, "dissociation_energy_of_MoCl3(OiPr)⁺_into_these_in_ωB97M-V_eV": 4.46}, {"dissociative ionisation": "e⁻ + MoCl3(OiPr) → MoCl3 + OiPr⁺ (rearranged) + 2 e⁻", "eV": {"ωB97M-V": 8.9, "PBE0-D3(BJ)": 8.99, "r²SCAN-D4": 9.17, "B2GP-PLYP-D3(BJ)": 9.22}, "agreement": "They agree on its sign, and span 0.32 eV (4% of ωB97M-V's).", "of_which_eV": {"zero-point": -0.06, "spin–orbit": 0.0}, "dissociation_energy_of_MoCl3(OiPr)⁺_into_these_in_ωB97M-V_eV": 0.92}, {"dissociative attachment": "e⁻ + MoCl3(OiPr) → MoCl3⁻ + OiPr", "eV": {"ωB97M-V": 0.82, "PBE0-D3(BJ)": 0.94, "r²SCAN-D4": 1.18, "B2GP-PLYP-D3(BJ)": 1.24}, "agreement": "They agree on its sign, and span 0.42 eV (51% of ωB97M-V's).", "of_which_eV": {"zero-point": -0.14, "spin–orbit": 0.0}, "dissociation_energy_of_MoCl3(OiPr)⁻_into_these_in_ωB97M-V_eV": 3.28}, {"dissociative attachment": "e⁻ + MoCl3(OiPr) → MoCl3 + OiPr⁻", "eV": {"ωB97M-V": 1.62, "PBE0-D3(BJ)": 1.71, "r²SCAN-D4": 1.82, "B2GP-PLYP-D3(BJ)": 1.85}, "agreement": "They agree on its sign, and span 0.23 eV (14% of ωB97M-V's).", "of_which_eV": {"zero-point": -0.16, "spin–orbit": 0.0}, "dissociation_energy_of_MoCl3(OiPr)⁻_into_these_in_ωB97M-V_eV": 4.08}, {"ion pair": "e⁻ + MoCl3(OiPr) → MoCl3⁻ + OiPr⁺ (rearranged) + e⁻", "eV": {"ωB97M-V": 6.38, "PBE0-D3(BJ)": 6.59, "r²SCAN-D4": 6.87, "B2GP-PLYP-D3(BJ)": 6.83}, "agreement": "They agree on its sign, and span 0.49 eV (8% of ωB97M-V's).", "of_which_eV": {"zero-point": -0.09, "spin–orbit": 0.0}}]}], "notes": ["In ωB97M-V the lowest dissociative ionisation here is e⁻ + MoCl3(OiPr) → MoCl3 + OiPr⁺ (rearranged) + 2 e⁻, at 8.90 eV. It's the lowest in the other methods too.", "Of the thresholds given, the lowest whose ion keeps its own bonds is e⁻ + MoCl3(OiPr) → MoCl2(OiPr)⁺ + Cl + 2 e⁻, at 11.19 eV.", "In ωB97M-V the lowest dissociative attachment here is e⁻ + MoCl3(OiPr) → MoCl2(OiPr) + Cl⁻, at -0.24 eV. It's the lowest in the other methods too."]}, "structures": [{"species": "MoCl3(OiPr)", "spin": "triplet", "⟨S²⟩_in_ωB97M-V": 2.01, "spins_relaxed": ["singlet", "triplet"], "electronic_energies_of_other_low_spins_over_this_one_eV": {"singlet": {"ωB97M-V": 0.32, "PBE0-D3(BJ)": 0.34, "r²SCAN-D4": 0.39, "B2GP-PLYP-D3(BJ)": 0.35, "note": "This is a mixture of spins (⟨S²⟩ is 1.00 in ωB97M-V), so the pure singlet's gap may differ much. It's probably about twice as large."}}, "in_ωB97X-D3(BJ)": {"parts": [{"part": "Mo", "count": 1, "Hirshfeld_charge_e": 0.66, "Hirshfeld_spin": 1.54}, {"part": "Cl", "count": 1, "distances_Å": {"Mo–Cl": 2.242}, "Hirshfeld_charge_e": -0.19, "Hirshfeld_spin": 0.13}, {"part": "Cl", "count": 2, "distances_Å": {"Mo–Cl": 2.254}, "Hirshfeld_charge_e": -0.2, "Hirshfeld_spin": 0.11}, {"part": "OiPr", "count": 1, "distances_Å": {"Mo–O": 1.826}, "Hirshfeld_charge_e": -0.05, "Hirshfeld_spin": 0.09}], "angles_degrees": {"Cl–Mo–Cl": [104, 107, 109], "Cl–Mo–O": [107, 113, 116]}, "zero_point_energy_eV": 2.798, "atoms_Å": "Mo 0.000 0.000 0.000; Cl -1.832 -0.266 1.265; Cl 1.601 0.823 1.356; Cl 0.555 -2.103 -0.592; C -0.178 0.319 -3.695; C 0.294 1.292 -2.627; C 1.787 1.196 -2.337; O -0.466 1.052 -1.418; H -1.265 0.406 -3.843; H 0.056 -0.717 -3.402; H 0.324 0.533 -4.651; H 0.039 2.325 -2.915; H 2.063 0.171 -2.030; H 2.367 1.431 -3.242; H 2.085 1.899 -1.544"}}, {"species": "MoCl3(OiPr)⁺", "spin": "doublet", "⟨S²⟩_in_ωB97M-V": 0.75, "spins_relaxed": ["doublet", "quartet"], "starts_relaxed": {"by the learned potential": 28, "by DFT": 4}, "in_ωB97X-D3(BJ)": {"parts": [{"part": "Mo", "count": 1, "Hirshfeld_charge_e": 0.83, "Hirshfeld_spin": 0.73}, {"part": "Cl", "count": 1, "distances_Å": {"Mo–Cl": 2.173}, "Hirshfeld_charge_e": 0.01, "Hirshfeld_spin": 0.03}, {"part": "Cl", "count": 2, "distances_Å": {"Mo–Cl": 2.185}, "Hirshfeld_charge_e": -0.03, "Hirshfeld_spin": 0.1}, {"part": "OiPr", "count": 1, "distances_Å": {"Mo–O": 1.741}, "Hirshfeld_charge_e": 0.21, "Hirshfeld_spin": 0.03}], "angles_degrees": {"Cl–Mo–Cl": [102, 110], "Cl–Mo–O": [106, 109, 118]}, "zero_point_energy_eV": 2.804, "atoms_Å": "Mo 0.000 0.000 0.000; Cl -0.820 -0.206 2.001; Cl 2.114 -0.553 0.002; Cl -0.874 -1.497 -1.330; C 0.265 1.461 -3.186; C 0.312 2.366 -1.977; C 1.658 2.976 -1.659; O -0.089 1.563 -0.762; H -0.728 1.004 -3.313; H 1.033 0.673 -3.127; H 0.472 2.066 -4.081; H -0.483 3.126 -2.005; H 2.437 2.204 -1.573; H 1.935 3.647 -2.487; H 1.621 3.572 -0.736"}}, {"species": "MoCl3(OiPr)⁻", "spin": "quartet", "⟨S²⟩_in_ωB97M-V": 3.76, "spins_relaxed": ["doublet", "quartet"], "electronic_energies_of_other_low_spins_over_this_one_eV": {"doublet": {"ωB97M-V": 0.5, "PBE0-D3(BJ)": 0.56, "r²SCAN-D4": 0.58, "B2GP-PLYP-D3(BJ)": 0.58, "note": "This is a mixture of spins (⟨S²⟩ is 0.90 in ωB97M-V), so the pure doublet's gap may differ much."}}, "starts_relaxed": {"by the learned potential": 48, "by DFT": 6}, "in_ωB97X-D3(BJ)": {"parts": [{"part": "Mo", "count": 1, "Hirshfeld_charge_e": 0.49, "Hirshfeld_spin": 2.5}, {"part": "Cl", "count": 1, "distances_Å": {"Mo–Cl": 2.327}, "Hirshfeld_charge_e": -0.35, "Hirshfeld_spin": 0.11}, {"part": "Cl", "count": 1, "distances_Å": {"Mo–Cl": 2.405}, "Hirshfeld_charge_e": -0.4, "Hirshfeld_spin": 0.14}, {"part": "Cl", "count": 1, "distances_Å": {"Mo–Cl": 2.395}, "Hirshfeld_charge_e": -0.42, "Hirshfeld_spin": 0.13}, {"part": "OiPr", "count": 1, "distances_Å": {"Mo–O": 1.897}, "Hirshfeld_charge_e": -0.32, "Hirshfeld_spin": 0.12}], "angles_degrees": {"Cl–Mo–Cl": [97, 99, 148], "Cl–Mo–O": [96, 99, 124]}, "zero_point_energy_eV": 2.764, "atoms_Å": "Mo 0.000 0.000 0.000; Cl 0.404 -2.263 -0.367; Cl -0.170 -0.108 2.396; Cl -1.068 0.522 -2.079; C 3.289 0.363 1.034; C 2.356 1.567 0.941; C 3.095 2.843 0.548; O 1.349 1.334 -0.030; H 3.754 0.168 0.053; H 2.727 -0.533 1.336; H 4.086 0.539 1.776; H 1.876 1.714 1.927; H 3.865 3.098 1.296; H 3.582 2.714 -0.432; H 2.388 3.684 0.470"}}], "run_times": ["ωB97X-D3(BJ) relaxations of a neutral species, with its vibrations, and its single points in four functionals and with spin–orbit coupling, and its ions at that structure, its Hartree–Fock orbitals and its dipole in small fields, in PySCF, 2 runs (14 to 15 atoms): 2,373 to 2,678 s each on 8 vCPUs (AMD EPYC, Intel Xeon).", "search over the ions' shapes, conformers and spins, with the learned potential OrbMol-v2, 4 runs (4 to 15 atoms): 19 to 92 s each on 4 vCPUs (AMD EPYC).", "ωB97X-D3(BJ) relaxations of a cation, with its vibrations, and its single points in four functionals and with spin–orbit coupling, in PySCF, 2 runs (14 to 15 atoms): 1,619 to 2,684 s each on 8 vCPUs (AMD EPYC).", "ωB97X-D3(BJ) relaxations of an anion, with its vibrations, and its single points in four functionals and with spin–orbit coupling, in PySCF, 2 runs (14 to 15 atoms): 1,869 to 3,824 s each on 8 vCPUs (Intel Xeon).", "search over shapes, conformers and spins, with the learned potential OrbMol-v2 (14 atoms): 65 s on 4 vCPUs (AMD EPYC).", "ωB97X-D3(BJ) relaxations of a neutral species, with its vibrations, and its single points in four functionals and with spin–orbit coupling, and its ions at that structure, its Hartree–Fock orbitals and its dipole in small fields, in PySCF, 3 runs (1 to 11 atoms): 20 to 894 s each on 4 vCPUs (AMD EPYC).", "ωB97X-D3(BJ) relaxations of a cation, with its vibrations, and its single points in four functionals and with spin–orbit coupling, in PySCF, 3 runs (1 to 11 atoms): 14 to 843 s each on 4 vCPUs (AMD EPYC).", "ωB97X-D3(BJ) relaxations of an anion, with its vibrations, and its single points in four functionals and with spin–orbit coupling, in PySCF, 3 runs (1 to 11 atoms): 13 to 785 s each on 4 vCPUs (AMD EPYC)."]}